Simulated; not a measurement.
{"formula": "YAuSnS3", "space_group": "Pnma", "property": "effective masses", "method": {"name": "r²SCAN without spin–orbit coupling or phonons, as the bare bands' conductivity masses, averaged over each edge's carriers at 300 K", "program": "The DFT code and BoltzTraP2 26.3.1", "known_error": "In our tests against HSE06 with spin–orbit coupling, r²SCAN's mean masses were 8% off for the electrons of 12 semiconductors and 13% off for the holes of nine, which were mostly too light."}, "notes": ["A carrier's mass is the harmonic mean over directions.", "The distance to the next band is the least at one k-point, among the states within 0.1 eV of the edge.", "Spin–orbit coupling on its heavy atoms can change the masses markedly.", "Coordinates of k are in the reciprocal axes of the conventional cell."], "values": {"electron_mass_mₑ": 0.48, "electron_masses_by_direction_mₑ": {"along a": 0.3, "along b": 0.39, "along c": 2.8}, "electron_density_of_states_mass_mₑ": 1.1, "effective_density_of_conduction_states_at_300_K_per_cm3": 2.7e+19, "conduction_bottom_at": "near k = (0, 0.45, 0)", "distance_to_the_next_conduction_band_eV": 0.0, "hole_mass_mₑ": 0.61, "hole_masses_by_direction_mₑ": {"along a": 0.4, "along c": 0.66, "along b": 1.1}, "hole_density_of_states_mass_mₑ": 0.63, "effective_density_of_valence_states_at_300_K_per_cm3": 1.2e+19, "valence_top_at": "Γ", "distance_to_the_next_valence_band_eV": 0.16}, "structure": {"cell": {"a": 9.997, "b": 4.004, "c": 14.444}, "sites": [["Y", "4c", 0.1718, 0.25, 0.0367], ["Au", "4c", 0.1976, 0.25, 0.3521], ["Sn", "4c", 0.0167, 0.25, 0.7068], ["S", "4c", 0.1522, 0.25, 0.5086], ["S", "4c", 0.3033, 0.25, 0.2096], ["S", "4c", 0.4935, 0.25, 0.6088]], "relaxed_in": "r²SCAN", "starting_structure": "a calculated one from the Open Quantum Materials Database"}, "ground_state": {"method": "r²SCAN", "program": "dft", "energy_above_hull_meV_per_atom": 26, "magnetic_order": "none"}, "notes_on_the_results": {"notes": ["The remaining notes are on the crystal's structure and ground state.", "At its size, the gap in r²SCAN is typically 20 to 40% too narrow, by our tests, and can be under half the real one."]}, "run_times": {"this_property": ["r²SCAN single point with band energies, 6 runs (24 atoms, 48 k-points): from 17 s (bands at 24 k-points) to 63 s (bands at 320 k-points) on 16 vCPUs (AMD EPYC), summing to 4.3 min.", "r²SCAN single point with band energies (24 atoms, 48 k-points, bands at 1 k-point): 32 s on 4 vCPUs (AMD EPYC).", "BoltzTraP2, band interpolation and Boltzmann transport (24 atoms, 4 bands, 630 irreducible k-points): 9 s on 4 vCPUs (AMD EPYC).", "Together these used 71 vCPU-minutes."]}}